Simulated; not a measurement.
{"formula": "Sr4TeS3", "space_group": "R-3m", "property": "large polarons", "method": {"name": "r²SCAN+rVV10, by Fröhlich's model and Feynman's solution of it, from the band masses, the Born charges and the vibrations at Γ, with the response to a field in r²SCAN", "program": "dft", "known_error": "In our tests on six simple semiconductors and halides, the electrons' coupling lay within 20% of the value that follows from measurements in five (listed by Devreese, arXiv:cond-mat/0004497) and was half of it in CuCl (whose measured phonon we took from memory), and holes, edges of d or f bands and compounds of Pb, Bi or Po weren't tested."}, "notes": ["Spin–orbit coupling is left out. Where an edge is made of the levels of Te, other than s levels, it can change that carrier's mass severalfold, and the other values change with the mass.", "Masses are in electron masses, at the polar phonons' energy from each band edge, and α is the Fröhlich coupling. The model leaves out short-range forces, which can trap a carrier whatever its α.", "Here k is in the reciprocal vectors of the cell that is given.", "The remaining notes are on the crystal's structure and ground state.", "The gap in r²SCAN+rVV10 is typically 20 to 30% too narrow, by our tests.", "With spin–orbit coupling a gap in r²SCAN+rVV10 is usually too narrow, so it needn't be nearer the real one than the gap without."], "structure": {"cell": {"a": 4.357, "c": 42.986}, "sites": [["Sr", "6c", 0, 0, 0.127], ["Sr", "6c", 0, 0, 0.3812], ["Te", "3a", 0, 0, 0], ["S", "3b", 0, 0, 0.5], ["S", "6c", 0, 0, 0.2459]], "relaxed_in": "r²SCAN+rVV10", "starting_structure": "a calculated one from the Alexandria database"}, "values": {"electron_frohlich_coupling": 1.64, "electron_polaron_binding_meV": 53, "electron_polaron_mass_m_e": 0.57, "hole_frohlich_coupling": 2.66, "hole_polaron_binding_meV": 88, "hole_polaron_mass_m_e": 2.4, "mean_longitudinal_polar_phonon_meV": 32}, "ground_state": {"method": "r²SCAN+rVV10", "program": "dft", "energy_above_hull_meV_per_atom": 31, "magnetic_order": "none"}, "notes_on_the_results": {"notes": ["ε∞ is 4.66 and ε₀ is 10.5, and 1/ε∞ − 1/ε₀, as a mean over directions, is 0.119. The longitudinal polar modes that screen most lie at about 33 meV.", "Electrons, at the zone-boundary point k = (0, 0.5, 1): the conductivity mass is 0.40, and α uses ⟨√m⟩² = 0.44. Summed over the polar modes, α is 1.64, and with a mean phonon of 32 meV the length √(ħ/2mω) is 16.5 Å. The polaron is bound by 53.4 meV, and its mass is 0.57. With the band's anisotropy, the coupling adds to the polaron's mass, to first order, as α = 1.84 would in a round band. By direction and band, the masses run from about 0.29 to 1.3 or more, so one mass stands for them only roughly.", "Holes, at Γ: the conductivity mass is 1.2, and α uses ⟨√m⟩² = 1.2, over 2 bands. Summed over the polar modes, α is 2.66, and with a mean phonon of 32 meV the length √(ħ/2mω) is 10.2 Å. The polaron is bound by 88.1 meV, and its mass is 2.4. With the band's anisotropy, the coupling adds to the polaron's mass, to first order, as α = 3.39 would in a round band. The bands' mixing, which is left out, would make the polaron heavier. By direction and band, the masses run from about 0.26 to 12 or more, so one mass stands for them only roughly. The band is no ellipsoid, and by a rough estimate its warping could change the polaron's mass by a tenth to a fifth.", "Each band within 0.12 eV of an edge is calculated out to 0.4 Å⁻¹ from it, and interpolated smoothly between the calculated directions. The conductivity mass is from the carriers' mean squared speed in those bands, by Boltzmann's weights. Their kT is set to two fifths of the phonons' energy, so that a parabolic band's current would be carried at that energy.", "For the coupling and the range of masses, a band is taken as a parabola in each direction, which understates α and the polaron's mass where it flattens further out. Where it doesn't reach the phonons' energy, the parabola is fitted where it comes nearest to that, and is rough. In the coupling, a split-off band counts by its Boltzmann factor at 300 K, or is left out if it's over 0.04 eV away and flat in some direction. A polaron's mass is the conductivity mass times the factor that Feynman's whole solution gives for the ellipsoid that best fits its band."]}, "run_times": {"this_property": ["r²SCAN+rVV10 finite-difference Γ-point phonons with their ground state (8 atoms, 100 k-points): 22 s on 16 vCPUs (AMD EPYC).", "r²SCAN DFPT permittivity and Born charges with their ground state (8 atoms, 100 k-points, further k-points of its own for the field's response): 15 s on 16 vCPUs (AMD EPYC).", "r²SCAN+rVV10 single point with band energies (8 atoms, 49 k-points, bands at 98 k-points): 5 s on 16 vCPUs (AMD EPYC).", "r²SCAN+rVV10 single point with band energies (8 atoms, 49 k-points, bands at 56 k-points): 19 s on 4 vCPUs (Intel Xeon).", "Together these used 12 vCPU-minutes."]}}